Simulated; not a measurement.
{"formula": "NdOsO4", "space_group": "Pna2_1", "property": "relaxed structure and formation energy", "method": {"name": "r²SCAN", "program": "our DFT code", "known_error": "On compounds of trivalent lanthanides with 4f in the core in our tests, it missed measured volumes by 1.5% and five formation enthalpies by 0.1 eV per atom on average. Its competing phases and elements may have used any of our builds. Put on one zero, their energies agreed within 0.13 meV per atom in nine of ten, but about one magnetic run in fifty ended in another state."}, "notes": ["A learned potential took the relaxation's first steps, and DFT finished it. No distortion of lower symmetry was looked for, except any that an order of spins or orbitals brings, so the crystal may be unstable against one.", "The values with spin–orbit coupling rest on a further run, with no atom moved and the spins started along c. All the others leave it out.", "The hull is built from a list of measured and predicted phases of these elements, in the same method. Most of those were relaxed by a learned potential and then loosely by DFT, which in a few left the potential's cell as it was.", "A label such as Nd1 counts that element's sites, in the structure's order.", "The formation energy is relative to double hcp Nd, hcp Os and O₂ molecules.", "Our list of phases has no other structure of this formula, so none was compared.", "Nd is calculated as trivalent, with its 4f electrons held in the core, so their moment and levels are left out. Its PAW file is pslibrary's, regenerated with an added f projector that was set by agreement with VASP.", "Holding 4f in the core leaves false steps in formation energy from one lanthanide to the next. In our tests against measurement, and relative to La₂O₃, the sesquioxides in plain r²SCAN are bound too weakly by 0.4 eV for each Pr, 0.25 for Nd and 0.1 for Sm, and too strongly by up to 0.1 for Tb to Er and 0.2 for Tm. Gd's and Lu's, with 4f in the valence, are 0.15 and 0.2 too weak on that scale. The steps are smaller in alloys. The energy above the hull mostly cancels these steps. A frozen 4f shell overstates the lanthanides' contraction. In our r²SCAN tests against measured cells, insulators' volumes were typically 2% too large with Pr or Nd and 1 to 2% too small with Dy to Tm, against 0.5% too large with Y, La or Lu.", "With spin–orbit coupling a gap in r²SCAN is usually too narrow, so it needn't be nearer the real one than the gap without.", "Its values with spin–orbit coupling are our DFT code's without it, plus the changes that VASP finds in r²SCAN, since our DFT code can't add it with our PAW files that hold 4f electrons in the core.", "The magnetic orders were compared without spin–orbit coupling, which is strong on Os, and can change which is lowest.", "r²SCAN can choose the wrong magnetic order, or give one to a crystal that really has none."], "caution": "Some of these results are doubtful; see the notes after them.", "structure": {"cell": {"a": 14.919, "b": 7.559, "c": 5.493}, "sites": [["Nd", "4a", 0.0619, 0.123, 0], ["Nd", "4a", 0.0992, 0.6197, 0.0608], ["Os", "4a", 0.1655, 0.3732, 0.5656], ["Os", "4a", 0.1686, 0.8736, 0.5718], ["O", "4a", 0.0517, 0.3993, 0.7516], ["O", "4a", 0.0597, 0.8445, 0.7687], ["O", "4a", 0.0841, 0.8968, 0.2949], ["O", "4a", 0.1041, 0.3417, 0.2701], ["O", "4a", 0.1612, 0.1237, 0.6497], ["O", "4a", 0.1681, 0.6241, 0.479], ["O", "4a", 0.2219, 0.8268, 0.8931], ["O", "4a", 0.2266, 0.4215, 0.8762]], "relaxed_in": "r²SCAN", "before_relaxation": {"source": "a measured one from the Crystallography Open Database", "space_group": "Pna2_1", "cell": {"a": 14.859, "b": 7.55, "c": 5.487}, "sites": [["Nd", "4a", 0.0632, 0.123, 0], ["Nd", "4a", 0.0963, 0.6213, 0.0564], ["Os", "4a", 0.1658, 0.3794, 0.5608], ["Os", "4a", 0.1681, 0.8795, 0.5655], ["O", "4a", 0.049, 0.4011, 0.7553], ["O", "4a", 0.0573, 0.8456, 0.775], ["O", "4a", 0.0847, 0.896, 0.2913], ["O", "4a", 0.1006, 0.3358, 0.2768], ["O", "4a", 0.1607, 0.1212, 0.6549], ["O", "4a", 0.1722, 0.6244, 0.4832], ["O", "4a", 0.2214, 0.8294, 0.8948], ["O", "4a", 0.2296, 0.4238, 0.877]]}}, "values": {"formation_energy_eV_per_atom": -2.263, "energy_above_hull_meV_per_atom": 0, "band_gap_eV": 1.02, "gap_is_direct": false, "least_direct_gap_eV": 1.06, "density_g_per_cm3": 8.54, "volume_Å3_per_atom": 12.91, "magnetic_order_without_4f_moments": "ferrimagnetic", "kind_of_order_is_decided_in_this_method": true, "net_moment_without_4f_moments_μB_per_formula_unit": 0.0, "formation_energy_with_spin_orbit_eV_per_atom": -2.255, "band_gap_with_spin_orbit_eV": 0.72, "dimensions_of_bonding": 3, "is_polar": true, "nearest_neighbours_Å": {"Os–O": 1.88, "Nd–O": 2.31}, "neighbours": {"Nd1": "7 O at 2.31 to 2.50 Å [2 more O at 3.33 to 3.41 Å]", "Nd2": "8 O at 2.40 to 2.62 Å [2 more O at 3.36 to 3.44 Å]", "Os1 and Os2": "6 O at 1.88 to 1.99 Å [OsO₆ octahedron, angles 80 to 102°]", "O1, O2 and O3": "1 Os at 1.96 to 1.99 Å and 3 Nd at 2.35 to 2.50 Å", "O4": "1 Os at 1.88 Å and 2 Nd at 2.31 and 2.40 Å", "O5, O6, O7 and O8": "2 Os at 1.93 to 1.97 Å (138 to 153° apart) and 1 Nd at 2.43 to 2.62 Å"}, "shortest_distances_of_other_pairs_Å": {"Nd–Os": 3.41, "Os–Os": 3.67, "Nd–Nd": 3.8}, "lowest_mixture_of_other_formulas": [{"formula": "Nd4Os2O11", "space_group": "P4_2/n", "share_of_atoms": 0.567, "formation_energy_eV_per_atom": -2.716, "structure_is_by_analogy": true}, {"formula": "NdOs3O9", "space_group": "P2_1/m", "share_of_atoms": 0.433, "formation_energy_eV_per_atom": -1.638, "structure_is_by_analogy": true}], "energy_above_that_mixture_meV_per_atom": -15}, "measured": ["Measured at an unlisted temperature: a = 14.859 Å, b = 7.550 Å and c = 5.487 Å (Abraham et al., Journal of Inorganic and Nuclear Chemistry, 1980; COD 1004067). The relaxed volume is 0.6% larger. In the measured cell, the relaxed fractional coordinates put every atom within 0.08 Å of its measured place.", "Measured: volume 12.82 Å³/atom (diffraction)."], "notes_on_the_results": {"notes": ["Through its 7 O, Nd1 shares edges with 5 Nd and 3 Os, and corners with 1 Nd and 2 Os. Through its 8 O, Nd2 shares edges with 3 Nd and 4 Os, and corners with 3 Nd and 3 Os. Through its 6 O, Os1 shares edges with 3 Nd, and corners with 3 Nd and 4 Os (Os–O–Os 138 to 153°). Through its 6 O, Os2 shares edges with 4 Nd, and corners with 2 Nd and 4 Os (Os–O–Os 138 to 153°).", "The relaxed crystal is itself among the listed phases, one from the Materials Project, and the Materials Project or the COD lists a sample in its space group.", "The band gap is indirect, from a point near k = (0.07, 0.3, 0.48) to Γ. Both edges of the gap belong to the spin of the positive moments. The least direct gap within one spin lies at Γ. Here k is in the reciprocal axes of the conventional cell.", "In VASP's r²SCAN, the gap with spin–orbit coupling is 0.76 eV, against 1.07 eV without it. Its band edges weren't searched for again with spin–orbit coupling, so its gap with that may be too wide.", "Without a U, the gap in r²SCAN of a compound with moments on an open d shell can be several times too narrow."]}, "run_times": {"relaxation_and_ground_state": ["The learned potential PET-OMat, first guess at the structure, which DFT may not use (48 atoms): 16 s on 4 vCPUs (AMD EPYC).", "Our DFT code, r²SCAN single point, 58 runs (spin-polarised): from 14 s (48 atoms, 18 k-points, light settings) to 2.6 min (96 atoms, 32 k-points) on 16 vCPUs (AMD EPYC), summing to 37 min.", "Our DFT code, r²SCAN single point (48 atoms, 18 k-points, light settings): 23 s on 4 vCPUs (AMD EPYC).", "Our DFT code, r²SCAN relaxation, with its SCF unconverged (48 atoms, 64 k-points, spin-polarised): 10 min on 16 vCPUs (AMD EPYC).", "Our DFT code, r²SCAN relaxation (48 atoms, 64 k-points, spin-polarised, 9 steps): 36 min on 32 vCPUs (AMD EPYC).", "Our DFT code, r²SCAN relaxation, 5 runs (spin-polarised): from 84 s (48 atoms, 36 k-points, 7 steps) to 4.1 min (96 atoms, 18 k-points, 9 steps) on 16 vCPUs (AMD EPYC), summing to 12 min.", "Our DFT code, r²SCAN single point with band energies, 4 runs (48 atoms, 64 k-points, spin-polarised): from 54 s (bands at 14 k-points) to 93 s (bands at 36 k-points) on 16 vCPUs (AMD EPYC), summing to 5.0 min."]}}